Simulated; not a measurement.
{"formula": "Mg8In2Bi", "space_group": "C2/m", "property": "orbital make-up of the electronic states", "method": {"name": "r²SCAN, with Löwdin's projections of the states", "program": "our DFT code", "known_error": "In our tests on 61 crystals, our DFT code and VASP agreed within 0.05 eV on a centre and 1 point on a share nine times in ten, but another choice of orbitals often changes a share by 10 to 60% of itself, and typically moves a centre by 0.1 eV, or by 0.3 for an early metal's d and 0.7 for a metal's p."}, "notes": ["Our DFT code projects the states on free atoms' orbitals, made orthogonal by Löwdin's method, and our own script averages over energy, so counts and shares are approximate.", "A shell's centre is the mean energy of the middle 80% of its filled states, over all its element's atoms, and its marks are the means around their 10% and 90% points. Its count includes its share of the bonds, so a formally empty shell has one too.", "Energies are from the Fermi level, and states are counted down to −17 eV. A shell may have gaps between its marks, so its centre is a mean and needn't be a level. Weight in a distant band can pull a mark far out, and the centre too.", "Densities of states are of both spins, and are converged to about 5%, except beside narrow peaks and in dips. Those at the Fermi level are averaged over about 0.1 eV, so beside a steep edge they take in its tail.", "These states are calculated without spin–orbit coupling, which would split Bi 6p and In 5p."], "caution": "Some of these results are doubtful; see the notes after them.", "structure": {"cell": {"a": 16.336, "b": 4.505, "c": 7.201, "beta": 105.75}, "sites": [["Mg", "4i", 0.0947, 0, 0.4626], ["Mg", "4i", 0.183, 0, 0.9148], ["Mg", "4i", 0.3563, 0, 0.8003], ["Mg", "4i", 0.4542, 0, 0.2787], ["In", "4i", 0.2763, 0, 0.3498], ["Bi", "2a", 0, 0, 0]], "relaxed_in": "r²SCAN", "starting_structure": "a calculated one from the Alexandria database"}, "values": {"filled_shells": {"In 5s": {"electrons_per_atom": 1.6, "centre_eV": -5.54, "lower_mark_eV": -8.0, "upper_mark_eV": -1.6}, "In 5p": {"electrons_per_atom": 3.3, "centre_eV": -2.73, "lower_mark_eV": -5.8, "upper_mark_eV": -0.6}, "Bi 6s": {"electrons_per_atom": 1.9, "centre_eV": -11.49, "lower_mark_eV": -11.8, "upper_mark_eV": -7.1}, "Bi 6p": {"electrons_per_atom": 4.5, "centre_eV": -3.32, "lower_mark_eV": -5.2, "upper_mark_eV": -1.2}}, "states_at_the_fermi_level_per_eV_per_atom": 0.42, "mean_states_per_eV_per_atom_in_ranges_from_the_fermi_level": {"−1.5 to 0 eV": 0.36, "−0.3 to 0 eV": 0.41, "0 to 0.3 eV": 0.41, "0 to 1.5 eV": 0.4}, "shares_at_the_fermi_level_percent": {"In 5p": 22, "Bi 6p": 8, "In 5s": 5, "Bi 6s": 1, "the rest": 65}, "states_at_the_fermi_level_per_eV_per_atom_of_its_element": {"In 5s": 0.11, "In 5p": 0.5, "Bi 6s": 0.028, "Bi 6p": 0.38}}, "ground_state": {"method": "r²SCAN", "program": "our DFT code", "energy_above_hull_meV_per_atom": 69, "magnetic_order": "none"}, "notes_on_the_results": {"notes": ["Within 1.5 eV of the Fermi level the density of states, per eV and atom and averaged over about 0.1 eV, is highest (0.45) at the upper end of that range. Within 1.5 eV of the Fermi level it is lowest (0.31) at −1.20 eV.", "The rest of the states lies in shells that aren't named, such as most elements' outer s, or in no orbital, as between the atoms. At the Fermi level it is so large that the named shells are a poor description. Most metals' empty p shells aren't projected on, so their neighbours' counts and shares take in part of that weight."]}, "run_times": {"this_property": ["Our DFT code, r²SCAN single point with density of states (11 atoms, 320 k-points, 2,250-point k-mesh for the density of states): 64 s on 16 vCPUs (AMD EPYC)."]}}